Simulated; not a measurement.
{"formula": "Cu2NiF6", "space_group": "C2/c", "property": "band gap", "method": {"name": "HSE06, without phonons or spin–orbit coupling", "program": "dft", "known_error": "In our tests on 44 magnetic insulators of 3d metals, HSE06 missed the measured gap, mostly an edge of absorption, by 0.7 eV on average, and was usually too wide."}, "notes": ["HSE06's band edges were sought on its k-mesh, at points where the ground state's bands lie at or near their edges, and where its own levels pointed to a narrower gap. So a place that symmetry doesn't fix is usually taken from those bands, and is only rough.", "Excitations within a partly filled d shell can absorb light far below this gap.", "Coordinates of k are in the reciprocal axes of the conventional cell.", "The remaining notes are on the crystal's structure and ground state.", "r²SCAN+U can choose the wrong magnetic order, or give one to a crystal that really has none."], "structure": {"cell": {"a": 8.73, "b": 10.063, "c": 5.016, "beta": 110.04}, "sites": [["Cu", "8f", 0.1385, 0.0994, 0.1148], ["Ni", "4e", 0, 0.4112, 0.25], ["F", "8f", 0.0978, 0.0886, 0.5715], ["F", "8f", 0.1368, 0.4388, 0.6632], ["F", "8f", 0.1368, 0.2808, 0.1482]], "relaxed_in": "r²SCAN+U (U = 2.4 eV on Ni)", "starting_structure": "a calculated one from the Alexandria database"}, "values": {"band_gap_eV": 4.33, "gap_type": "indirect", "valence_top_at": "near k = (0.17, 0, 0.25)", "conduction_bottom_at": "zone-boundary point k = (0, 1, 0)", "least_direct_gap_eV": 4.38, "least_direct_gap_at": "zone-boundary point k = (0, 1, 0)", "sizes_of_the_largest_moments_within_atomic_spheres_μB": {"Ni": 1.75, "Cu": 0.8}}, "ground_state": {"method": "r²SCAN+U", "program": "dft", "energy_above_hull_meV_per_atom": 87, "band_gap_eV": 1.66, "magnetic_order": "antiferromagnetic"}, "run_times": {"this_property": ["HSE06 single point with band energies (18 atoms, 36 k-points, bands at 5 k-points, spin-polarised): 64 s on 16 vCPUs (AMD EPYC)."]}}